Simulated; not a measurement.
{"formula": "Li2PbOsCl8", "space_group": "P-1", "property": "effective masses", "method": {"name": "r²SCAN+rVV10 without spin–orbit coupling or phonons, as the bare bands' conductivity masses, averaged over each edge's carriers at 300 K", "program": "The DFT code and BoltzTraP2 26.3.1"}, "notes": ["A carrier's mass is the harmonic mean over directions.", "The distance to the next band is the least at one k-point, among the states within 0.1 eV of the edge.", "Spin–orbit coupling on its heavy atoms can change the masses markedly.", "The moments are held in their order, which a real crystal may have lost at 300 K. Another order, even of nearly the same energy, can halve or double a heavy mass.", "Values are capped at 50 mₑ. A heavier mass is only rough, and the interpolation's noise can make it far too light.", "The remaining notes are on the crystal's structure and ground state.", "Without a U, the gap in r²SCAN+rVV10 of a compound with moments on an open d shell can be several times too narrow.", "The magnetic orders were compared without spin–orbit coupling, which is strong on Os, and can change which is lowest.", "r²SCAN+rVV10 can choose the wrong magnetic order, or give one to a crystal that really has none."], "caution": "Some of these results are doubtful; see the notes after them.", "structure": {"cell": {"a": 6.13, "b": 6.35, "c": 8.103, "alpha": 67.67, "beta": 89.1, "gamma": 79.63}, "sites": [["Li", "2i", 0.4672, 0.3233, 0.1927], ["Pb", "1a", 0, 0, 0], ["Os", "1b", 0, 0, 0.5], ["Cl", "2i", 0.0778, 0.2693, 0.2188], ["Cl", "2i", 0.142, 0.2122, 0.6405], ["Cl", "2i", 0.3457, 0.7739, 0.5209], ["Cl", "2i", 0.4343, 0.7258, 0.0723]], "relaxed_in": "r²SCAN+rVV10", "starting_structure": "a calculated one from the Alexandria database"}, "values": {"electron_mass_mₑ": 11, "electron_masses_by_direction_mₑ": {"along c": 4.2, "at 22° from the normal to the ac plane": 44, "at 22° from a": "over 50"}, "electron_density_of_states_mass_mₑ": 11, "effective_density_of_conduction_states_at_300_K_per_cm3": 8.8e+20, "distance_to_the_next_conduction_band_of_its_spin_eV": 0.11, "hole_mass_mₑ": 2.8, "hole_masses_by_direction_mₑ": {"along c": 0.99, "at 11° from the normal to the ac plane": 28, "normal to the bc plane": "over 50"}, "hole_density_of_states_mass_mₑ": 6.4, "effective_density_of_valence_states_at_300_K_per_cm3": 4e+20, "distance_to_the_next_valence_band_of_its_spin_eV": 0.32}, "ground_state": {"method": "r²SCAN+rVV10", "program": "dft", "energy_above_hull_meV_per_atom": 56, "magnetic_order": "antiferromagnetic"}, "notes_on_the_results": {"notes": ["Electrons: 4.22 mₑ along c, 43.5 at 22° from the normal to the ac plane and 150 at 22° from a, with a harmonic mean of 11.3. Their density-of-states mass, with all bands and valleys, is 10.7 mₑ. At the edge's own wavevector, the next band of its spin lies 0.19 eV higher. Among the states within 0.1 eV of the edge, that vertical distance falls to about 0.11 eV.", "Holes: 0.99 mₑ along c, 28.4 at 11° from the normal to the ac plane and 240 normal to the bc plane, with a harmonic mean of 2.85. Their density-of-states mass, with all bands and valleys, is 6.37 mₑ. At the edge's own wavevector, the next band of its spin lies 0.37 eV lower. Among the states within 0.1 eV of the edge, that vertical distance falls to about 0.32 eV.", "The gap of these bands, 0.37 eV, is well under HSE06's, 1.39, so their edges may be other states than the real ones, or have other shapes.", "The magnetic cell is twice as large as the crystal's primitive cell. That folds the bands, so the next band can be the same one, brought from another wavevector."], "on_the_method": {"known_error": "We have no test on magnets or on bands as narrow as its electrons', whose masses depend strongly on the functional, and whose real carriers often hop as small polarons."}}, "run_times": {"this_property": ["r²SCAN+rVV10 single point with band energies, 6 runs (24 atoms, 72 k-points, spin-polarised): from 36 s (bands at 53 k-points) to 1.9 min (bands at 320 k-points) on 16 vCPUs (Intel Xeon), summing to 7.7 min.", "BoltzTraP2, band interpolation and Boltzmann transport (24 atoms, 8 bands, 573 irreducible k-points): 5 s on 4 vCPUs (Intel Xeon).", "Together these used 2.1 vCPU-hours."]}}